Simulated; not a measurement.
{"material": "amorphous Ge₃₁Si₉Te₄₃S₁₇", "nominal_atomic_percent": {"Ge": 31.0, "S": 17.0, "Si": 9.0, "Te": 43.0}, "how_its_cells_were_made": "A learned potential (a NEP) cooled 6 melts of about 100 atoms (starting temperature 1200 K) at 0.7 K/ps, under 0.3 GPa, and another, PET-MAD, annealed them. VASP, in r²SCAN+rVV10 without spin, then relaxed each glass's atoms and volume at 0 K. The melts were cooled under a load, which was chosen to bring six trial glasses near their measured densities. So fast a quench leaves more disorder than a real glass has, and the composition may really crystallise or unmix.", "cell": "Number 1 of 6. One cell's values scatter about the glass's.", "atoms_in_the_cell": {"Ge": 31, "S": 17, "Si": 9, "Te": 43}, "structure": {"method": "A learned potential's quench, last relaxed in r²SCAN+rVV10 by our DFT code.", "cubic_cell_side_angstrom": 14.566, "positions_angstrom": {"Ge": [[5.57, 4.03, 4.82], [4.11, 11.96, 1.92], [10.76, 5.71, 4.28], [3.31, 6.51, 6.64], [8.6, 6.81, 9.75], [1.99, 14.44, 3.45], [12.55, 8.57, 9.4], [2.02, 4.62, 13.73], [5.69, 5.49, 0.04], [11.11, 4.2, 8.17], [6.51, 7.94, 6.35], [0.6, 0.49, 7.55], [3.26, 13.64, 9.89], [6.31, 11.05, 8.66], [0.56, 6.91, 2.13], [0.37, 8.29, 9.8], [4.2, 1.01, 3.07], [8.77, 1.64, 9.78], [12.68, 10.27, 1.16], [2.53, 2.28, 10.6], [5.24, 13.29, 6.01], [3.59, 6.76, 14.03], [7.73, 5.61, 1.47], [11.8, 0.3, 6.13], [7.53, 10.34, 12.46], [3.81, 8.83, 10.78], [6.98, 4.42, 7.22], [6.59, 11.22, 4.81], [5.94, 3.95, 11.74], [1.58, 3.93, 4.6], [13.99, 6.52, 6.58]], "S": [[10.8, 1.5, 4.32], [13.32, 2.89, 10.31], [8.21, 7.69, 2.35], [8.52, 13.95, 2.32], [12.31, 3.03, 13.41], [11.7, 14.02, 1.71], [12.13, 7.56, 3.59], [1.22, 9.86, 8.41], [8.23, 14.37, 11.01], [0.25, 5.42, 12.36], [9.45, 1.24, 14.07], [9.8, 3.15, 11.11], [11.63, 0.13, 11.43], [9.79, 12.62, 13.62], [13.48, 11.85, 14.28], [10.47, 10.34, 1.8], [0.75, 14.27, 1.55]], "Si": [[9.77, 14.42, 12.49], [0.02, 11.57, 8.91], [11.69, 2.25, 11.53], [10.37, 14.19, 3.4], [14.06, 3.47, 12.26], [9.77, 8.43, 1.06], [0.53, 12.17, 1.09], [11.61, 7.07, 1.58], [9.85, 14.05, 0.67]], "Te": [[5.99, 10.25, 2.36], [6.41, 2.73, 9.38], [14.53, 12.61, 6.66], [10.69, 12.56, 5.24], [11.43, 4.58, 1.8], [12.75, 4.31, 5.85], [7.26, 6.11, 12.43], [0.82, 5.95, 8.74], [1.46, 8.91, 12.05], [12.28, 11.09, 9.93], [5.81, 2.88, 14.12], [5.12, 6.78, 4.42], [1.27, 7.19, 4.84], [4.66, 11.51, 10.7], [7.27, 13.27, 7.78], [0.83, 13.17, 10.7], [3.03, 7.77, 1.83], [5.14, 8.98, 13.15], [12.33, 8.5, 6.82], [3.63, 3.54, 2.69], [1.33, 1.94, 13.03], [4.78, 9.95, 6.74], [2.55, 11.23, 14.5], [9.22, 5.94, 7.18], [8.3, 9.7, 9.84], [4.41, 0.61, 11.62], [3.59, 4.86, 11.06], [9.52, 8.67, 13.13], [5.74, 6.47, 8.5], [3.37, 0.32, 7.61], [11.31, 6.64, 10.52], [6.14, 0.94, 4.85], [3.18, 3.84, 6.77], [13.29, 8.0, 14.48], [0.41, 1.31, 4.91], [9.63, 1.75, 7.31], [8.5, 9.48, 5.66], [0.47, 4.38, 1.47], [9.45, 5.0, 14.18], [2.69, 12.05, 4.17], [7.83, 3.73, 3.2], [4.82, 14.3, 0.93], [14.36, 10.75, 3.07]]}}, "density": {"method": "The volume that VASP's r²SCAN+rVV10 gave after the learned potential's quench.", "known_error": "It was about 4% under the measured density in 32 chalcogenide glasses and films.", "g_per_cm3": 4.59}, "thermal_conductivity": {"method": "Calculated by the harmonic theory of Allen and Feldman, in r²SCAN+rVV10 without spin, by our plane-wave PAW DFT code. That relaxed the cell's atoms again at its volume, to 0.003 eV/Å, and found its force constants by perturbation theory, at 300 eV and Γ. They were interpolated to 4×4×4 wavevectors. The long-ranged forces of the Born charges are left out in this cell, where the filled and empty levels at that k-point, which may be a defect's, lie within 0.5 eV, and the levels there are smeared by 0.05 eV. A mode's diffusivity sums its couplings to the others by the heat flux, and we gave that sum's delta function a Gaussian's standard deviation of 0.41 meV, which is four spacings of the lower half of the modes. The modes have Bose–Einstein statistics, and the structure is frozen at every temperature. Anharmonicity, the long free paths of sound waves, any electrons' heat and a film's interfaces are left out.", "known_error": "It usually reads low, and it failed its check on changes. For about 35 chalcogenide glasses and films at room temperature, it gave a median of about 0.75 of the measured value, and 0.6 to 1.15 for eight in ten. Most bulk selenides read about 0.7, as did Ge₂Sb₂Te₅, the best-measured film, while one laboratory's films and two Te-rich glasses mostly read high. It followed the changes among bulk Ge–Ga–Se glasses, but among like tellurides it did worse than assuming none. Other temperatures are unchecked, and many such glasses soften or crystallise below 600 K.", "at_300_k_w_per_m_k": 0.14, "along_x_y_and_z_at_300_k_w_per_m_k": [0.148, 0.134, 0.139], "by_temperature_w_per_m_k": {"100 K": 0.13, "150 K": 0.136, "200 K": 0.138, "250 K": 0.14, "300 K": 0.14, "400 K": 0.141, "500 K": 0.141, "600 K": 0.142}}, "run_times": ["r²SCAN+rVV10 relaxation, perturbation theory and Allen–Feldman sums in our DFT code (100 atoms): 712 s on 16 vCPUs (AMD EPYC)."]}